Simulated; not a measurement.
{"formula": "NbAuZn2", "space_group": "P4/mmm", "property": "optical response and colour of a metal", "method": {"name": "r²SCAN", "program": "dft", "known_error": "In our tests on 21 metals, its reflectance near 633 nm missed the measured one by 4 percentage points in the median, but by 19 to 28 in copper, TiN and AuAl₂, and in an earlier test by 38 in VN."}, "notes": ["The spectrum is that of independent particles, without local fields or spin–orbit coupling. The free electrons' damping isn't calculated, but taken as 0.1 eV. The transitions between bands are smeared by 0.1 eV, and their lifetimes, which would smooth peaks and dips, are left out.", "A reflectance is a flat surface's at normal incidence, and the colour is that of its mirror reflection in daylight. They and ε are means over polarisations. The film is free-standing and has that mean ε, and the sunlight is AM1.5G. The sphere is far smaller than the wavelength, and a value for a range is a mean over photon energy.", "r²SCAN puts the filled d bands of Au too high, so any transitions from them begin too low, in a true metal by some tenths of an eV.", "The lowest plasmon is taken as the first energy at which ε₁ rises through zero with an ε₂ under 2, or under 5 if that zero is sharp. The strongest peak of energy loss can lie far higher. Over 8 eV ε₁ often grazes zero, so the plasmon can be many eV wide, and another zero could have counted. Its energy hasn't been tested against measurement."], "values": {"unscreened_plasma_energy_of_free_electrons_eV": 5.67, "least_unscreened_plasma_energy_over_polarisations_eV": 4.8, "polarisation_of_plasmon_and_onset": "across c", "lowest_plasmon_eV": 15.0, "interband_onset_eV": null, "reflectance_percent": {"450 nm": 51, "550 nm": 49, "633 nm": 56, "650 nm": 58}, "permittivity_at_633_nm": {"ε1": -4.1, "ε2": 17}, "interband_ε2": {"0.5 eV": 51, "0.75 eV": 37, "1 eV": 34, "1.25 eV": 24, "1.5 eV": 22, "2 eV": 16, "3 eV": 15, "5 eV": 9.1}, "plasmonic_quality_−ε1/ε2_at_633_nm": 0.25, "colour_CIELAB": {"L*": 77, "a*": 4, "b*": 0, "C*": 4}, "sunlight_absorbed_by_an_opaque_piece_percent": 38, "daylight_through_a_10_nm_film_percent": 27, "width_of_hyperbolic_range_eV": 0.0, "absorption_of_a_small_sphere_in_water_um2_per_um3": {"400 to 700 nm": 16, "700 to 1350 nm": 5.3}, "mean_interband_ε2_from_800_to_2500_nm": 32}, "structure": {"cell": {"a": 2.889, "c": 7.559}, "sites": [["Nb", "1a", 0, 0, 0], ["Au", "1b", 0, 0, 0.5], ["Zn", "2h", 0.5, 0.5, 0.2583]], "relaxed_in": "r²SCAN", "starting_structure": "a calculated one from the Alexandria database"}, "ground_state": {"method": "r²SCAN", "program": "dft", "energy_above_hull_meV_per_atom": 58, "magnetic_order": "none"}, "notes_on_the_results": {"notes": ["The free electrons' plasma energy is 5.67 eV (6.1 across c and 4.8 along c). The plasmon is given for light polarised across c, where the crystal conducts best. That polarisation's ε₁ first rises through zero at 2.23 eV, but with an ε₂ of 15 that is too damped to count as a plasmon. The lowest zero that is sharp, or has little loss, is the plasmon at 15.00 eV.", "For light polarised across c, the ε₂ of the transitions between bands is already over 1 at 0.3 eV, the lowest energy that is looked at, so no onset is given. A clear window, in which it stays under 1 just above the plasmon, is looked for only where the plasmon lies under 5 eV.", "At 633 nm, depending on the polarisation, it reflects 55% across c and 58% along c, a contrast of 3 points.", "The absorption of a small sphere of it in water has no strong, clear peak between 0.5 and 5 eV, but rises to 55 μm² per μm³ by 5 eV. The sphere's plasmon needs ε₁ near −3.5 and a small ε₂.", "From 3.27 eV to 3.65 eV, ε₁ is negative for one polarisation and positive for another, and that is the widest of several such stretches. But to count as hyperbolic it has to be larger in size than ε₂ in both, and no such range is 0.05 eV wide. Within that stretch it comes nearest at 3.56 eV, where ε is −2.8 + 14i across c and 3.9 + 18i along c."]}, "run_times": {"this_property": ["r²SCAN single point with independent-particle optics (4 atoms, 968 k-points, 484-point k-mesh for the optics, 54 bands, k·p interpolation between the k-points): 27 s on 4 vCPUs (AMD EPYC)."]}}